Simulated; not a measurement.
{"formula": "RhSiTe", "space_group": "P2_1/c", "property": "quasiparticle band gap", "method": {"name": "G₀W₀ from r²SCAN with the DFT code's correction for the incomplete basis, without phonons or spin–orbit coupling, but for the values that name the coupling", "program": "The DFT code, with the basis correction from", "known_error": "In our tests on 13 compounds of Ru, Pd, Os, Ir or Pt, G₀W₀ from r²SCAN with the basis correction and the self-energy's diagonal alone missed 8 measured band gaps by 0.1 eV on average (by 13% in the median) and by 0.3 at worst, and was too wide in 5 and too narrow in 3. It lay from 0.12 eV below to 0.54 eV above the 5 measured optical gaps, which excitons can lower, and differed from them by 10% in the median. Spin–orbit coupling was included in those tests. No compound of Rh was in those tests."}, "notes": ["For the gap with spin–orbit coupling, each band edge is moved as the coupling moves it in r²SCAN.", "Coordinates of k are in the reciprocal axes of the conventional cell."], "values": {"band_gap_eV": 0.88, "gap_type": "indirect", "valence_top_at": "near k = (0.14, 0.01, 0.35)", "conduction_bottom_at": "zone-boundary point k = (0.5, 0.5, −0.5)", "least_direct_gap_eV": 1.12, "least_direct_gap_at": "near k = (0.14, 0.42, −0.49)", "numerical_error_eV": 0.26, "quasiparticle_weight_at_valence_top": 0.76, "quasiparticle_weight_at_conduction_bottom": 0.76, "gap_between_the_same_states_in_r²SCAN_eV": 0.67, "gap_between_the_same_states_with_bare_exchange_eV": 4.8, "band_gap_with_spin_orbit_eV": 0.85, "least_direct_gap_with_spin_orbit_eV": 1.12}, "structure": {"cell": {"a": 6.38, "b": 6.286, "c": 6.354, "beta": 114.82}, "sites": [["Rh", "4e", 0.2111, 0.0149, 0.2091], ["Si", "4e", 0.142, 0.1475, 0.8341], ["Te", "4e", 0.3395, 0.6193, 0.147]], "relaxed_in": "r²SCAN", "starting_structure": "a calculated one from the Alexandria database"}, "ground_state": {"method": "r²SCAN", "program": "dft", "energy_above_hull_meV_per_atom": 18, "band_gap_eV": 0.67, "band_gap_with_spin_orbit_eV": 0.64, "magnetic_order": "none"}, "notes_on_the_results": {"notes": ["On 32 k-points, with the screening and the empty bands cut off at 100 eV, G₀W₀'s gap is an unconverged 1.16 eV between the final edge states. Extrapolating the mesh, from 16 and 32 points, changes that by 0.00 eV. The DFT code's own correction for the incomplete basis, taken from two further runs on that finer mesh, one without it and one with it and with the program's own choice of bands and screening cutoff, changes it by −0.28 eV. An edge lies between the mesh's points, where the correction is interpolated. The numerical error is about ±0.26 eV, mostly from the basis. The basis's share of that error isn't measured for this crystal, but is taken as 40% of the correction, and at least 0.25 eV.", "The compact d levels of Rh converge very slowly with the basis in GW, so where they form a band edge, the gap rests on the DFT code's correction for that basis, and may be off by a few tenths of an eV. Its accuracy isn't established for Rh, where the error may be larger.", "As is usual, this G₀W₀ takes only the self-energy's diagonal, and linearises the quasiparticle equation. The weights Z are from the runs without the basis correction.", "The DFT code gives the quasiparticle levels and their correction for the basis, and our own scripts extrapolate them in k-points and interpolate them onto a denser mesh of k-points.", "The remaining notes are on the crystal's structure and ground state.", "Another structure of this formula, one built by analogy in space group Pbca, lies 8 meV per atom below the crystal."]}, "run_times": {"this_property": ["G₀W₀@r²SCAN quasiparticle energies with their ground state (12 atoms, 16 k-points, 599 bands, 100 eV screening cutoff): 72 s on 4 vCPUs (Intel Xeon).", "G₀W₀@r²SCAN quasiparticle energies with their ground state (12 atoms, 32 k-points, 599 bands, 100 eV screening cutoff): 24 s on 16 vCPUs (Intel Xeon).", "r²SCAN single point with band energies, 2 runs (12 atoms, 90 k-points): 16 s (bands at 3 k-points) and 18 s (bands at 8 k-points) on 4 vCPUs (Intel Xeon).", "G₀W₀@r²SCAN quasiparticle energies without the basis correction, with their ground state (12 atoms, 32 k-points, 599 bands, 100 eV screening cutoff): 5.9 min on 4 vCPUs (Intel Xeon).", "G₀W₀@r²SCAN quasiparticle energies with the basis correction, with their ground state (12 atoms, 32 k-points, 388 bands, 101 eV screening cutoff): 6.1 min on 4 vCPUs (Intel Xeon).", "r²SCAN+SOC single point with band energies (12 atoms, 72 k-points, with a search for the band edges over many further k-points): 16 s on 16 vCPUs (Intel Xeon).", "Together these used 66 vCPU-minutes."]}}